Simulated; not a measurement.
{"formula": "Nd3NiAlS7", "space_group": "P6_3", "property": "infrared spectrum", "method": {"name": "r²SCAN, from the harmonic vibrations at Γ and the Born charges, with those charges from Berry phases, and with the electronic permittivity in HSE06", "program": "our DFT code", "known_error": "In our tests of r²SCAN on 200 measured infrared and Raman lines of 41 crystals, half of the frequencies were within 1.6% and nine in ten within 7%, soft ones worst, but no intensity was compared with a measurement; none of those tests used our PAW files with 4f in the core or was on a magnet."}, "notes": ["By symmetry, the optical modes are 12E2, seen in Raman spectra alone; 11A + 11E1, seen in both Raman and infrared spectra; and 12B, seen in neither.", "Only a few kinds of bond are examined in naming a mode's motion, so it may also stretch others.", "The lines are at their harmonic, transverse frequencies. Stability away from Γ wasn't calculated. Intensities are areas, averaged over directions and for a mole of the formula as it's written. A relative one has the largest as 100, and is null where symmetry forbids the line. Brackets give the direction of the field that is absorbed. Only the main shares of the kinetic energy are given.", "The remaining notes are on the crystal's structure and ground state.", "Nd is calculated as trivalent, with its 4f electrons held in the core, so their moment and levels are left out. Its PAW file is pslibrary's, regenerated with an added f projector that was set by agreement with VASP.", "r²SCAN can choose the wrong magnetic order, or give one to a crystal that really has none."], "caution": "Some of these results are doubtful; see the notes after them.", "values": {"infrared_active_lines": 22, "strongest_line_cm-1": 206, "its_intensity_km_per_mol": 937, "total_intensity_km_per_mol": 5618, "highest_polar_longitudinal_frequency_cm-1": 495, "lines": [{"frequency_cm-1": 47, "symmetry": "A (∥ c)", "relative_intensity": 0, "raman_active": true, "kinetic_energy": "Nd 86%"}, {"frequency_cm-1": 73, "symmetry": "E2", "relative_intensity": null, "raman_active": true, "kinetic_energy": "Nd 86%"}, {"frequency_cm-1": 76, "symmetry": "B", "relative_intensity": null, "raman_active": false, "kinetic_energy": "Nd 92%"}, {"frequency_cm-1": 80, "symmetry": "E1 (⊥ c)", "relative_intensity": 1, "raman_active": true, "kinetic_energy": "Nd 89%"}, {"frequency_cm-1": 89, "symmetry": "E2", "relative_intensity": null, "raman_active": true, "kinetic_energy": "Nd 84%"}, {"frequency_cm-1": 90, "symmetry": "A (∥ c)", "relative_intensity": 2, "raman_active": true, "kinetic_energy": "Ni 65%, S 22%"}, {"frequency_cm-1": 94, "symmetry": "B", "relative_intensity": null, "raman_active": false, "kinetic_energy": "Nd 78%"}, {"frequency_cm-1": 101, "symmetry": "E1 (⊥ c)", "relative_intensity": 6, "raman_active": true, "kinetic_energy": "Nd 69%, Ni 22%"}, {"frequency_cm-1": 105, "symmetry": "E2", "relative_intensity": null, "raman_active": true, "kinetic_energy": "Nd 83%"}, {"frequency_cm-1": 121, "symmetry": "E1 (⊥ c)", "relative_intensity": 4, "raman_active": true, "kinetic_energy": "S 39%, Ni 30%, Nd 26%"}, {"frequency_cm-1": 134, "symmetry": "B", "relative_intensity": null, "raman_active": false, "kinetic_energy": "Nd 86%"}, {"frequency_cm-1": 134, "symmetry": "E2", "relative_intensity": null, "raman_active": true, "kinetic_energy": "Ni 69%, S 24%"}, {"frequency_cm-1": 145, "symmetry": "E1 (⊥ c)", "relative_intensity": 69, "raman_active": true, "kinetic_energy": "S 48%, Nd 31%, Al 21%"}, {"frequency_cm-1": 148, "symmetry": "E2", "relative_intensity": null, "raman_active": true, "kinetic_energy": "S 54%, Al 30%"}, {"frequency_cm-1": 156, "symmetry": "B", "relative_intensity": null, "raman_active": false, "kinetic_energy": "Ni 67%, S 21%"}, {"frequency_cm-1": 166, "symmetry": "A (∥ c)", "relative_intensity": 31, "raman_active": true, "kinetic_energy": "Nd 72%, S 25%"}, {"frequency_cm-1": 167, "symmetry": "A (∥ c)", "relative_intensity": 5, "raman_active": true, "kinetic_energy": "S 57%, Nd 30%"}, {"frequency_cm-1": 182, "symmetry": "B", "relative_intensity": null, "raman_active": false, "kinetic_energy": "S 95%"}, {"frequency_cm-1": 184, "symmetry": "A (∥ c)", "relative_intensity": 84, "raman_active": true, "kinetic_energy": "S 63%, Nd 18%, Ni 18%"}, {"frequency_cm-1": 185, "symmetry": "E2", "relative_intensity": null, "raman_active": true, "kinetic_energy": "S 78%, Ni 20%"}, {"frequency_cm-1": 191, "symmetry": "E1 (⊥ c)", "relative_intensity": 9, "raman_active": true, "kinetic_energy": "S 83%"}, {"frequency_cm-1": 198, "symmetry": "A (∥ c)", "relative_intensity": 0, "raman_active": true, "kinetic_energy": "S 84%"}, {"frequency_cm-1": 201, "symmetry": "E2", "relative_intensity": null, "raman_active": true, "kinetic_energy": "S 83%"}, {"frequency_cm-1": 206, "symmetry": "E1 (⊥ c)", "relative_intensity": 100, "raman_active": true, "kinetic_energy": "S 72%, Ni 21%"}, {"frequency_cm-1": 207, "symmetry": "B", "relative_intensity": null, "raman_active": false, "kinetic_energy": "S 59%, Nd 21%, Al 16%"}, {"frequency_cm-1": 221, "symmetry": "E1 (⊥ c)", "relative_intensity": 17, "raman_active": true, "kinetic_energy": "S 90%"}, {"frequency_cm-1": 228, "symmetry": "E2", "relative_intensity": null, "raman_active": true, "kinetic_energy": "S 97%"}, {"frequency_cm-1": 236, "symmetry": "B", "relative_intensity": null, "raman_active": false, "kinetic_energy": "S 86%"}, {"frequency_cm-1": 238, "symmetry": "E1 (⊥ c)", "relative_intensity": 4, "raman_active": true, "kinetic_energy": "S 93%"}, {"frequency_cm-1": 239, "symmetry": "E2", "relative_intensity": null, "raman_active": true, "kinetic_energy": "S 93%"}, {"frequency_cm-1": 240, "symmetry": "A (∥ c)", "relative_intensity": 0, "raman_active": true, "kinetic_energy": "S 91%"}, {"frequency_cm-1": 256, "symmetry": "E2", "relative_intensity": null, "raman_active": true, "kinetic_energy": "S 93%"}, {"frequency_cm-1": 263, "symmetry": "B", "relative_intensity": null, "raman_active": false, "kinetic_energy": "S 95%"}, {"frequency_cm-1": 265, "symmetry": "A (∥ c)", "relative_intensity": 6, "raman_active": true, "kinetic_energy": "S 84%, Al 16%"}, {"frequency_cm-1": 270, "symmetry": "E1 (⊥ c)", "relative_intensity": 90, "raman_active": true, "kinetic_energy": "S 89%"}, {"frequency_cm-1": 271, "symmetry": "B", "relative_intensity": null, "raman_active": false, "kinetic_energy": "S 91%"}, {"frequency_cm-1": 279, "symmetry": "A (∥ c)", "relative_intensity": 20, "raman_active": true, "kinetic_energy": "S 92%"}, {"frequency_cm-1": 292, "symmetry": "B", "relative_intensity": null, "raman_active": false, "kinetic_energy": "S 93%"}, {"frequency_cm-1": 295, "symmetry": "E2", "relative_intensity": null, "raman_active": true, "kinetic_energy": "S 97%"}, {"frequency_cm-1": 297, "symmetry": "E1 (⊥ c)", "relative_intensity": 10, "raman_active": true, "kinetic_energy": "S 95%"}, {"frequency_cm-1": 359, "symmetry": "A (∥ c)", "relative_intensity": 2, "raman_active": true, "kinetic_energy": "S 99%"}, {"frequency_cm-1": 360, "symmetry": "B", "relative_intensity": null, "raman_active": false, "kinetic_energy": "S 98%"}, {"frequency_cm-1": 434, "symmetry": "E1 (⊥ c)", "relative_intensity": 82, "raman_active": true, "kinetic_energy": "Al 58%, S 42%", "motion": "stretches Al–S"}, {"frequency_cm-1": 449, "symmetry": "E2", "relative_intensity": null, "raman_active": true, "kinetic_energy": "Al 58%, S 41%", "motion": "stretches Al–S"}, {"frequency_cm-1": 474, "symmetry": "A (∥ c)", "relative_intensity": 56, "raman_active": true, "kinetic_energy": "Al 60%, S 40%", "motion": "stretches Al–S"}, {"frequency_cm-1": 479, "symmetry": "B", "relative_intensity": null, "raman_active": false, "kinetic_energy": "Al 62%, S 38%", "motion": "stretches Al–S"}]}, "structure": {"cell": {"a": 9.877, "c": 6.203}, "sites": [["Nd", "6c", 0.1538, 0.3759, 0], ["Ni", "2a", 0, 0, 0.3219], ["Al", "2b", "1/3", "2/3", 0.4237], ["S", "2b", "1/3", "2/3", 0.7821], ["S", "6c", 0.0952, 0.2264, 0.5834], ["S", "6c", 0.0943, 0.5709, 0.2787]], "relaxed_in": "r²SCAN", "starting_structure": "a calculated one from the Materials Project"}, "ground_state": {"method": "r²SCAN", "program": "our DFT code", "energy_above_hull_meV_per_atom": 0, "magnetic_order_without_4f_moments": "antiferromagnetic"}, "notes_on_the_results": {"notes": ["The field's k-mesh was a little too coarse. So HSE06's response is corrected by half of the change that PBEsol+U shows from that mesh to a converged one, since HSE06's electronic permittivity changed by about that share in our tests. Uncorrected, the mean electronic permittivity is 6.24. In our tests HSE06's electronic permittivity was 5% below the measured one in MnO, and 7 to 25% below PBEsol+U's in four oxides.", "The second strongest line, at 270 cm⁻¹, is 90% as strong as the strongest, so a small error could make them change places.", "The Born charges, as means over directions and each element's atoms, are 4.16 for Nd, 1.47 for Ni, 2.58 for Al and −2.36 for S. A line's dipole needn't follow from the mean Born charges, since their principal values run from 3.34 to 5.32 for Nd, from 1.01 to 2.39 for Ni and from −2.93 to −1.78 for S.", "The remaining notes are on the crystal's structure and ground state.", "Without a U, the gap in r²SCAN of a compound with moments on an open d shell can be several times too narrow."]}, "run_times": {"this_property": ["Our DFT code, r²SCAN finite-difference Γ-point phonons with their ground state (24 atoms, 45 k-points, spin-polarised): 34 min on 16 vCPUs (Intel Xeon).", "Our DFT code, r²SCAN single point with Berry-phase polarisation, 25 runs (24 atoms, 45 k-points, spin-polarised): 26 to 63 s each on 16 vCPUs, summing to 17 min.", "Our DFT code, HSE06 single point (24 atoms, 12 k-points, spin-polarised): 4.0 min on 16 vCPUs (AMD EPYC).", "Our DFT code, HSE06 DFPT permittivity and Born charges with their ground state (24 atoms, 12 k-points, spin-polarised): 21 min on 32 vCPUs (AMD EPYC).", "Our DFT code, PBEsol+U single point (24 atoms, 36 k-points, spin-polarised): 98 s on 4 vCPUs (AMD EPYC).", "Our DFT code, PBEsol+U single point (24 atoms, 96 k-points, spin-polarised): 43 s on 16 vCPUs (AMD EPYC).", "Our DFT code, PBEsol+U single point with band energies, 2 runs (24 atoms, 96 k-points, spin-polarised): 70 s (bands at 41 k-points) and 73 s (bands at 60 k-points) on 16 vCPUs (AMD EPYC).", "Our DFT code, PBEsol+U DFPT permittivity and Born charges with their ground state, 2 runs (24 atoms, spin-polarised): 1.7 min (12 k-points) and 18 min (45 k-points, 96-point k-mesh for the field's response in a reduced basis) on 16 vCPUs.", "Together these used 32 vCPU-hours."]}}